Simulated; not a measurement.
{"film": "amorphous Ga₂O₃", "defect": "one added Cl", "series": "Added Cl atoms in amorphous Ga₂O₃, from site to site", "method": "Plane-wave PAW DFT in our DFT code, at the one k-point (¼, ¼, ¼) and at the film's own fixed lattice. r²SCAN found the structures, with the middle of a smooth cutoff at 330 eV in the searches and then at 540 eV. HSE06, DD-PBE0 and HISS are single points at those structures, at 510 eV. DD-PBE0 has 1/ε∞ = 0.307 of exact exchange, by the film's calculated ε∞, and HISS is a double range-separated hybrid. An even number of electrons was relaxed without spin, and then tested for a lower magnetic state in r²SCAN, but not in the hybrids. \"HSE06, relaxed\" is no single point, but has each structure converged again in HSE06. At each charge DFT relaxed starting structures about the site. Where a first round of those gave a form of the wanted sort, with an even number of electrons, a learned potential proposed more. The lowest form of that sort was taken, which needn't be the lowest in the cell. Where hops were searched, it then settled, step by step, into any lower minimum that it reaches with its charge kept, either over less than 0.2 eV or, if that minimum is no hop away, by a way no higher than its lowest hop. The film wasn't annealed about it. Only the ion Cl⁻ was searched, between the film's atoms or in the place of an O that it pushes out. The first starts lay within about 3.5 Å of the chosen O, and were followed wherever they relaxed to. A formation energy has the Fermi level at the same method's conduction edge, counts Cl from ½Cl₂ at rest, and has Kumagai and Oba's correction for a charge's images. The edges are from a 2×2×2 mesh through Γ. Electrons that spread over more than a quarter of the atoms are the band's, and give no value. Atoms' charges and spins, lengths and harmonic wavenumbers are r²SCAN's, the last with all but the defect's own atoms held. A free energy adds the ideal gases, those atoms' modes and an O₂'s spin states, less the chosen O's three modes for each O of the film that those atoms include or replace, and no other change in the film's vibrations or edges. To see whether the glass itself had relaxed, each of r²SCAN's forms was undone and relaxed, which can miss a gain. A form one hop away wasn't, and may include one. It's the end of a hop that was recorded, and others may end lower. In, Ga and Zn count as bonded to O, F or N within 2.65, 2.35 and 2.5 Å, and to Cl within 0.35 more. Two anions are bonded within 2.1 Å, or 2.3 with Cl. A metal's count of O leaves out an added O₂. Its bond to O is broken or made if it passes that length by 0.15 Å on both sides. Coordinates are in Å from the middle of the defect's anions, or from the O that has most of a lone hole, as are a form's distances to the chosen site and to other forms. The film's change leaves out any atom that is added or taken out, with its bonds.", "film's_making": "The film is modelled by 8 cubic, periodic and stoichiometric cells of 180 atoms, with no surface and no hydrogen of their own. A learned potential cooled each from a melt, at 10 K/ps from 1,900 to 700 K, at no pressure. r²SCAN relaxed the cells to zero pressure, though a cube keeps a shear stress of about 1 GPa, and aged them: it put a vacancy (neutral, and +2) or a proton at each O, or a hydride beside each metal atom, relaxed, undid that and relaxed again, and kept any form that was over 0.04 eV lower with no O–O or metal–metal bond. A wider search can still find lower ones. A sputtered or ALD film isn't made so, and its structure may differ.", "known_errors": "At 30 sites of ten such defects in three compositions, r²SCAN's search was repeated with up to twice the starts and other random shakes. Of their 55 forms, 51 kept their energy within 0.05 eV. The other four differed by 0.3 to 0.5 eV (20 to 35% of r²SCAN's mean gap), two each way, so a search can miss a lower form. In cells four times as large, relaxed again in r²SCAN at the lower cutoff and with no new search, 55 formation energies moved by 0.13 eV, and 39 levels by 0.12 (root mean squares; both about 9% of that gap). Those of charged added O, of two holes and of two trapped electrons moved by up to 0.5. At the same structures, 16 r²SCAN levels differed in VASP by 0.04 eV, and 47 formation energies by 0.08 (root mean squares; 3 and 6% of that gap).", "lab_check": "No energy or level of this defect in an amorphous film was compared with a measurement, so those and their trends with composition are unchecked. In crystals, the enthalpies of making ZnCl₂, GaCl₃ and InCl₃ from their metals' oxides and Cl₂, with O₂ given off, were compared with measured ones, at 298 K and with r²SCAN's harmonic modes. HSE06's were 0.06 eV off for each Cl (a root mean square; 25% of these small enthalpies), within our bar of 0.2 eV, r²SCAN's 28%, DD-PBE0's 24% and HISS's 9%. HSE06's changes between metals were off by 12% of the measured changes, within our bar of 50%. None has dispersion, which would lower these open crystals, so errors may cancel there. HSE06's gap of amorphous InGaZnO₄ is 21% under measured ones, and DD-PBE0's and HISS's are 8 to 9% over.", "cell": {"atoms": "Ga72 O108", "side_Å": 12.82, "film's_density_g/cm³": 5.26}, "site": "cell 4, site 93, an O that was chosen at random, apart from its cell's others", "cell's_gap_eV": {"r²SCAN": 2.46, "HSE06": 3.62, "DD-PBE0": 4.93, "HISS": 4.68, "HSE06, relaxed": 3.64}, "calculated_static_permittivity_in_the_correction": 11.1, "charges": [{"charge": "−1", "starting_structures": "45", "it_is": "a chloride ion", "its_anions": [{"atom": "Cl", "its_metals_(and_how_many_O_each_has)": "Ga at 2.37 Å (4 O), Ga at 2.46 Å (4 O)", "Bader_charge_e": -0.67}], "from_the_chosen_site_Å": 3.58, "film's_change": {"furthest_move": "O by 0.98 Å", "move_over_0.5_Å": "2 O and 3 Ga", "bonds_broken": "3 Ga–O", "bonds_made": "4 Ga–O"}, "atoms_within_3.5_Å_xyz": "Cl 0.00 0.00 0.00; Ga -1.41 -1.62 -1.01; Ga -0.96 1.74 1.45; Ga 1.04 -0.65 2.45; O -1.25 2.49 -0.29; O 0.36 -2.53 -1.19; O 2.65 -0.08 -1.04; O -2.79 -0.63 -0.22; O -0.41 0.57 2.85; O 2.10 0.86 1.88; Ga 2.72 1.34 0.18; Ga 0.04 2.67 -1.56; O 1.60 2.68 -0.48; O -0.04 -2.24 2.31; O 2.27 -1.83 1.44; Ga 1.83 0.32 -2.70", "its_own_atoms'_wavenumbers_cm⁻¹": [264, 254, 165], "formation_energy_eV": {"r²SCAN": -1.39, "HSE06": -1.36, "DD-PBE0": -2.0, "HISS": -1.98, "HSE06, relaxed": -1.39}, "of_which_the_images'_correction_in_r²SCAN_eV": 0.15, "to_add_for_a_free_energy_eV": {"against": "1 bar of Cl₂", "100 °C": 0.36}}], "notes": ["At charge −1, this is the form into which it settled while its hops were searched, 0.05 eV under the first search's lowest in r²SCAN.", "At charge −1, the film doesn't go back once the defect is undone, but in r²SCAN stays 0.19 eV over where it began."], "note_on_the_runs": "A run of rough relaxations has up to four, with the time of all and the steps of the longest.", "run_times": ["rough r²SCAN relaxations of a search, in our DFT code, 14 runs (180 to 181 atoms): 77 to 2,270 s each on 4 vCPUs (AMD EPYC, Intel Xeon).", "relaxations with a learned potential, and not DFT (181 atoms): 7 s on one shared H100.", "r²SCAN relaxation and single point, in our DFT code, 3 runs (180 to 181 atoms): 221 to 508 s each on 8 vCPUs (AMD EPYC, Intel Xeon).", "single points in HSE06, DD-PBE0, HISS, with the search for lower states, in our DFT code, 2 runs (181 atoms): 42 to 49 s each on one H100.", "HSE06 relaxation and single point, in our DFT code, 2 runs (181 atoms): 24 to 26 s each on one H100.", "r²SCAN force constants by finite differences, in our DFT code, 3 runs (180 to 181 atoms): 228 to 803 s each on 8 vCPUs (AMD EPYC, Intel Xeon).", "the molecule Cl₂ in each method, with its modes, in our DFT code (2 atoms): 120 s on 8 vCPUs (AMD EPYC).", "rough r²SCAN relaxations of a search, in our DFT code (180 atoms): 8 s on one H200.", "r²SCAN relaxation and single point, in our DFT code (180 atoms): 11 s on one H200.", "single points in HSE06, DD-PBE0, HISS, with the search for lower states, in our DFT code (180 atoms): 58 s on one H200.", "HSE06 relaxation and single point, in our DFT code (180 atoms): 18 s on one H200.", "single points in r²SCAN, HSE06, DD-PBE0, HISS, with the search for lower states, in our DFT code (180 atoms): 122 s on one H200.", "single points in HSE06, with the search for lower states, in our DFT code (180 atoms): 39 s on one H200."]}